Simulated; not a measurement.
{"formula": "Sc2MoGe2", "space_group": "P4/mbm", "property": "plasma frequency and Fermi velocity", "method": {"name": "r²SCAN", "program": "The DFT code and BoltzTraP2 26.3.1", "known_error": "In our tests on 28 metals, its plasma frequencies missed the measured ones by 13% in the median and were mostly too high, most of all in the magnets Fe and FeSn, at 1.7 and 2.6 times the measured."}, "notes": ["BoltzTraP2 interpolated the bands from 2625 irreducible k-points. The sums over the Fermi surface are at 300 K, without spin–orbit coupling. The plasma frequency is Drude's, unscreened. All electrons are taken to have one mean free path λ, which isn't calculated. Correlations that make electrons heavier are left out.", "These are the figures of the magnetic order that is given, and can change much with that order."], "caution": "The crystal's structure or ground state is in some doubt; see the notes after the results.", "values": {"plasma_frequency_eV": 1.57, "rms_fermi_velocity_1e5_m_per_s": 2.12, "resistivity_times_mean_free_path_1e-16_ohm_m2": 46.9, "lowest_plasma_frequency_eV": 1.47, "highest_plasma_frequency_eV": 1.75, "resistivity_times_mean_free_path_along_best_axis_1e-16_ohm_m2": 41.9, "resistivity_times_mean_free_path_along_worst_axis_1e-16_ohm_m2": 49.9}, "structure": {"cell": {"a": 6.826, "c": 3.863}, "sites": [["Sc", "4g", 0.1739, 0.6739, 0], ["Mo", "2b", 0, 0, 0.5], ["Ge", "4h", 0.3674, 0.8674, 0.5]], "relaxed_in": "r²SCAN", "starting_structure": "a calculated one from the Alexandria database"}, "ground_state": {"method": "r²SCAN", "program": "dft", "energy_above_hull_meV_per_atom": 61, "magnetic_order": "antiferromagnetic"}, "notes_on_the_results": {"notes": ["The plasma frequency is 1.47 eV in the ab plane and 1.75 along c, with a root mean square of 1.57. On their own k-mesh, these sums have 0.38 states per eV and atom at the Fermi level.", "The resistivity times λ is 49.9 × 10⁻¹⁶ Ω m² in the ab plane and 41.9 along c, with a harmonic mean of 46.9.", "The remaining notes are on the crystal's structure and ground state.", "Only some starts reach its moments, and DFT often gives such a metal moments that the real one lacks, so this one's may not be real."]}, "run_times": {"this_property": ["r²SCAN single point with band energies, 16 runs (20 atoms, 250 k-points, spin-polarised): from 42 s (bands at 70 k-points) to 2.5 min (bands at 525 k-points) on 16 vCPUs (AMD EPYC), summing to 24 min.", "BoltzTraP2, band interpolation and Boltzmann transport, 6 runs (20 atoms, 20 bands): from 3 s (30 irreducible k-points) to 45 s (2,625 irreducible k-points) on 4 vCPUs (AMD EPYC), summing to 73 s.", "Together these used 6.6 vCPU-hours."]}}